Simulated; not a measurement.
{"material": "amorphous SiO₂/largely crystalline HfO₂ with an oxide layer of 75% C and 25% La", "family": "dipole layers between amorphous silica and largely crystalline hafnia", "design": {"dopant": "La", "codopant": "C", "share": 75}, "added_cations_1e14_per_cm2": {"C": 5.44, "La": 1.81}, "method": "Learned potentials made this structure. NEP89 quenched the two films, and PET-MAD relaxed them, and then, with every mass set to 25 u, melted the middle of the stack at 5000 K, held it at 3200 K for 4.5 ps, cooled it to 1400 K in 9 ps and then to 100 K, and relaxed it. r²SCAN at 500 eV (PAW, Γ point, dipole correction) then relaxed it for up to 12 steps, towards 0.12 eV/Å. Atoms tagged 0 stayed where the potentials put them, and those tagged 2 moved as one body. The undoped stacks' and crystalline oxides' values were calculated beforehand in the DFT code, with the same PAW files. A threshold shift is the vacuum step of a blank, which is the same stack with a layer of HfO₂, less this stack's. In trials with C alone, no chain of bonds joined the silica to the hafnia in 12 of 16 cells. The shift of such a cell is that of two separate faces with the oxide between them, and not of a bonded gate stack. About half of the carbon was free CO₂.", "check_against_measurements": "This method missed its check: for six elements, differences between mean shifts were 0.32 V off, where 0.25 was allowed and predicting no change gives 0.44. That supports a large change's direction, and not its size. The other quantities are unchecked.", "limits": "There is no silicon channel, gate metal or fixed charge, and the layer was put at the interface by hand. The potentials have no explicit long-range electrostatics. PET-MAD's energies favour large dipoles more than r²SCAN's do, so it probably exaggerates differences between layers. The slab's free faces can set its gap. The melt's height is fixed by an assumed volume for each oxide, which the added thickness mostly repeats.", "note": "This is one small glass. Its step scatters from glass to glass by 0.6 to 1.2 V, depending on the layer, so only the mean of many is a prediction. A state's shares are as the DFT code divides it among the atoms, and another division would give other shares.", "zero_of_the_shifts": "The blank only adds HfO₂ to HfO₂, which should shift nothing, yet its vacuum step lies 0.26 ± 0.05 V from that of the stack with no layer, for an unknown cause. So the zero of these shifts is unsure by about that much, and those from the blank were mostly more negative than the measured ones.", "r2SCAN": {"vacuum_step_hafnia_less_silica_eV": -0.959, "slab_gap_eV": 4.35, "highest_filled_state_shares": {"Si": 0.04, "O": 0.95, "Hf": 0.0, "C": 0.01, "La": 0.01}, "lowest_empty_state_shares": {"Si": 0.0, "O": 0.39, "Hf": 0.61, "C": 0.0, "La": 0.0}, "threshold_shift_V": -0.894, "largest_force_left_eV_per_angstrom": 0.62, "dopants": {"C": {"effective_coordination_number": 2.47, "oxygen_bond_angstrom": 1.222, "share_of_its_oxygens_on_Si": 0.0, "share_of_its_oxygens_on_Hf": 0.4}, "La": {"effective_coordination_number": 6.61, "oxygen_bond_angstrom": 2.493, "share_of_its_oxygens_on_Si": 0.29, "share_of_its_oxygens_on_Hf": 0.36}}, "Si_O_Si_bridges": 45, "oxygens_on_one_Si": 5, "O_O_bonds": 0}, "structure_from_the_learned_potentials": {"cell_angstrom": [10.5, 10.5, 30.0], "elements": "Si Si Si O O O O O Si O O O O O O O O O Si O Si O O O Si O O O O O Si O Si O O Si Si O Si Si Si O O O Si O O O Si O O Si O Si Si O O O O O O O O Si O O O Si Si O Si Si Hf O O Hf Hf O Hf O O O O O O Hf O Hf O Hf Hf O O Hf Hf O O O O Hf O O Hf O O O O Hf Hf Hf O Hf O O O O O Hf O O O O O Hf O Hf Hf O Hf O O O Hf O Hf O O O O O Hf O O O O C O O C La C C C O O O O O O O C O O La O O O", "tags": "10100011001001011011010010101011010110001111011001101101000110010101100012212221222112122222121212221112112111221111212111212122111122222121112111111111111111111111111", "positions_angstrom": [[4.819, 8.113, 11.253], [5.356, 6.507, 5.819], [5.522, 1.629, 9.135], [4.18, 5.397, 5.658], [1.628, 4.806, 5.586], [1.114, 8.47, 7.753], [4.723, 2.524, 10.197], [4.789, 4.05, 12.742], [8.049, 5.33, 6.031], [6.78, 2.412, 8.483], [1.762, 10.015, 12.611], [6.089, 2.103, 5.967], [2.906, 4.525, 7.882], [10.231, 1.107, 10.448], [0.042, 10.028, 5.954], [7.944, 0.409, 11.733], [7.196, 0.271, 16.942], [6.75, 5.894, 5.225], [2.804, 5.604, 9.094], [5.726, 9.252, 12.002], [1.043, 8.726, 6.161], [5.45, 7.96, 9.761], [2.514, 9.02, 5.601], [9.442, 9.755, 8.287], [0.603, 1.95, 9.375], [4.476, 9.098, 7.505], [4.849, 6.589, 11.91], [7.927, 3.803, 6.539], [2.657, 2.636, 12.026], [8.487, 1.21, 6.736], [9.573, 4.137, 10.63], [2.232, 2.064, 9.506], [0.017, 8.71, 8.911], [2.46, 5.475, 12.468], [3.513, 2.834, 5.945], [3.196, 2.784, 10.571], [9.209, 1.469, 11.706], [0.571, 7.324, 5.5], [4.574, 1.642, 6.318], [4.758, 7.742, 8.339], [5.139, 2.609, 13.516], [8.658, 2.993, 11.305], [5.986, 0.363, 10.012], [5.642, 1.405, 12.514], [0.358, 5.767, 5.939], [0.168, 3.483, 9.623], [0.888, 9.215, 10.166], [5.62, 6.753, 7.401], [9.351, 6.058, 8.465], [3.256, 8.475, 11.142], [8.753, 5.075, 9.602], [4.083, 9.208, 5.924], [3.617, 4.679, 10.347], [1.162, 5.988, 11.609], [9.804, 0.37, 7.158], [9.67, 7.404, 9.281], [4.896, 7.964, 5.2], [0.142, 5.61, 7.56], [4.504, 1.344, 7.923], [9.985, 1.5, 13.069], [1.515, 5.959, 9.991], [0.369, 1.413, 7.863], [4.37, 0.25, 5.5], [3.98, 5.214, 11.985], [9.456, 5.36, 5.204], [0.931, 7.506, 12.074], [3.315, 7.041, 8.505], [1.698, 8.873, 11.538], [6.335, 0.244, 11.604], [8.207, 6.273, 7.351], [3.06, 4.377, 6.259], [7.349, 2.369, 6.947], [6.951, 3.932, 16.116], [9.912, 5.2, 24.744], [6.415, 8.007, 24.8], [8.214, 10.248, 20.512], [1.165, 9.158, 24.369], [9.914, 10.45, 24.745], [8.162, 3.908, 24.373], [2.969, 1.02, 21.131], [1.164, 7.688, 22.978], [1.162, 5.164, 22.786], [2.912, 5.2, 24.74], [6.065, 2.781, 17.432], [0.401, 2.94, 15.441], [2.914, 1.324, 23.27], [10.204, 2.538, 17.5], [8.166, 9.157, 24.373], [6.41, 2.758, 24.8], [6.413, 1.321, 23.275], [1.163, 3.908, 24.368], [8.161, 2.437, 22.987], [6.345, 6.397, 21.232], [2.914, 6.574, 23.27], [8.141, 5.586, 20.555], [4.672, 10.414, 22.787], [4.317, 3.348, 19.825], [2.914, 8.01, 24.795], [4.669, 5.164, 22.788], [4.664, 3.908, 24.37], [1.527, 3.438, 19.797], [2.946, 6.055, 21.095], [1.068, 10.06, 20.751], [8.164, 7.687, 22.984], [1.475, 6.487, 18.93], [6.188, 5.708, 16.351], [8.163, 5.161, 22.79], [3.071, 7.682, 18.873], [6.171, 7.066, 17.763], [2.865, 1.957, 19.402], [4.666, 7.688, 22.982], [9.911, 1.322, 23.273], [8.312, 9.599, 18.485], [8.159, 1.598, 19.406], [6.705, 4.068, 20.334], [9.934, 6.43, 21.174], [8.163, 10.412, 22.79], [6.256, 2.361, 19.465], [6.413, 5.198, 24.747], [9.946, 1.139, 21.194], [2.784, 0.896, 17.521], [2.999, 8.99, 20.408], [1.162, 10.413, 22.786], [10.077, 2.371, 19.514], [9.917, 8.01, 24.796], [4.835, 10.122, 20.721], [4.667, 9.158, 24.371], [1.161, 2.437, 22.979], [1.033, 5.357, 20.477], [6.486, 9.156, 20.462], [4.789, 0.843, 19.069], [9.622, 4.214, 20.061], [6.415, 6.572, 23.274], [4.664, 2.439, 22.981], [9.913, 6.573, 23.272], [6.414, 10.448, 24.749], [2.915, 10.451, 24.739], [7.654, 6.385, 18.845], [2.912, 2.76, 24.794], [4.06, 1.952, 14.534], [4.815, 5.167, 20.666], [9.888, 9.146, 20.6], [9.914, 2.76, 24.797], [8.925, 3.711, 16.133], [3.663, 7.166, 14.79], [4.258, 8.146, 14.789], [8.194, 7.571, 13.171], [4.886, 9.129, 14.759], [10.048, 3.047, 16.327], [4.957, 0.67, 16.4], [2.296, 10.229, 17.053], [0.076, 6.4, 15.89], [8.889, 8.338, 13.694], [1.958, 9.288, 17.843], [6.3, 1.137, 21.161], [9.437, 6.611, 15.954], [10.365, 5.034, 11.757], [7.236, 8.566, 16.848], [9.58, 9.103, 14.223], [2.332, 10.13, 15.799], [7.6, 9.664, 17.436], [6.38, 3.034, 14.496], [1.21, 6.183, 15.81], [1.604, 1.396, 13.819], [4.619, 6.272, 18.991], [4.572, 8.447, 17.717], [1.053, 0.904, 19.309]]}, "structure_after_r2SCAN": {"cell_angstrom": [10.5, 10.5, 30.0], "elements": "Si Si Si O O O O O Si O O O O O O O O O Si O Si O O O Si O O O O O Si O Si O O Si Si O Si Si Si O O O Si O O O Si O O Si O Si Si O O O O O O O O Si O O O Si Si O Si Si Hf O O Hf Hf O Hf O O O O O O Hf O Hf O Hf Hf O O Hf Hf O O O O Hf O O Hf O O O O Hf Hf Hf O Hf O O O O O Hf O O O O O Hf O Hf Hf O Hf O O O Hf O Hf O O O O O Hf O O O O C O O C La C C C O O O O O O O C O O La O O O", "tags": "10100011001001011011010010101011010110001111011001101101000110010101100012212221222112122222121212221112112111221111212111212122111122222121112111111111111111111111111", "positions_angstrom": [[4.832, 8.164, 11.229], [5.356, 6.507, 5.819], [5.517, 1.641, 9.133], [4.18, 5.397, 5.658], [1.628, 4.806, 5.586], [1.114, 8.47, 7.753], [4.735, 2.562, 10.182], [4.787, 4.077, 12.621], [8.049, 5.33, 6.031], [6.78, 2.412, 8.483], [1.756, 10.046, 12.628], [6.089, 2.103, 5.967], [2.906, 4.525, 7.882], [10.288, 1.123, 10.436], [0.042, 10.028, 5.954], [7.996, 0.417, 11.633], [7.594, 1.078, 16.718], [6.75, 5.894, 5.225], [2.787, 5.614, 9.079], [5.765, 9.282, 11.978], [1.043, 8.726, 6.161], [5.46, 7.987, 9.744], [2.514, 9.02, 5.601], [9.442, 9.755, 8.287], [0.64, 1.968, 9.36], [4.476, 9.098, 7.505], [4.854, 6.632, 11.863], [7.927, 3.803, 6.539], [2.622, 2.668, 11.973], [8.487, 1.21, 6.736], [9.611, 4.148, 10.631], [2.268, 2.08, 9.458], [0.017, 8.71, 8.911], [2.477, 5.516, 12.443], [3.513, 2.834, 5.945], [3.204, 2.822, 10.538], [9.262, 1.464, 11.689], [0.571, 7.324, 5.5], [4.574, 1.642, 6.318], [4.758, 7.742, 8.339], [5.278, 2.712, 13.445], [8.725, 2.998, 11.323], [5.967, 0.369, 9.996], [5.771, 1.475, 12.474], [0.358, 5.767, 5.939], [0.214, 3.504, 9.623], [0.895, 9.227, 10.157], [5.62, 6.753, 7.401], [9.351, 6.058, 8.465], [3.276, 8.555, 11.133], [8.771, 5.061, 9.596], [4.083, 9.208, 5.924], [3.605, 4.702, 10.311], [1.171, 6.032, 11.601], [9.804, 0.37, 7.158], [9.671, 7.403, 9.278], [4.896, 7.964, 5.2], [0.142, 5.61, 7.56], [4.504, 1.344, 7.923], [10.019, 1.426, 13.065], [1.51, 5.992, 9.98], [0.369, 1.413, 7.863], [4.37, 0.25, 5.5], [3.982, 5.262, 11.928], [9.456, 5.36, 5.204], [0.959, 7.545, 12.073], [3.315, 7.041, 8.505], [1.707, 8.916, 11.538], [6.391, 0.267, 11.572], [8.207, 6.273, 7.351], [3.06, 4.377, 6.259], [7.349, 2.369, 6.947], [7.091, 4.468, 15.782], [10.116, 5.915, 24.484], [6.619, 8.722, 24.54], [8.44, 10.95, 20.283], [1.37, 9.873, 24.109], [10.118, 11.165, 24.486], [8.367, 4.622, 24.113], [3.167, 1.754, 20.852], [1.368, 8.403, 22.718], [1.366, 5.879, 22.526], [3.117, 5.915, 24.48], [6.343, 3.463, 17.233], [0.518, 3.294, 15.171], [3.118, 2.039, 23.01], [10.288, 3.357, 17.269], [8.37, 9.872, 24.113], [6.615, 3.472, 24.541], [6.617, 2.036, 23.015], [1.367, 4.623, 24.108], [8.365, 3.152, 22.727], [6.545, 7.106, 20.97], [3.119, 7.289, 23.01], [8.34, 6.32, 20.283], [4.876, 11.128, 22.528], [4.533, 4.019, 19.595], [3.119, 8.725, 24.536], [4.873, 5.88, 22.528], [4.868, 4.623, 24.11], [1.731, 4.149, 19.535], [3.172, 6.841, 20.772], [1.296, 10.781, 20.467], [8.368, 8.402, 22.724], [1.623, 7.158, 18.702], [6.43, 6.313, 16.054], [8.367, 5.876, 22.53], [3.263, 8.249, 18.829], [6.324, 7.671, 17.483], [3.065, 2.662, 19.112], [4.87, 8.404, 22.722], [10.116, 2.037, 23.013], [8.595, 10.267, 18.246], [8.364, 2.279, 19.191], [6.922, 4.788, 20.062], [10.128, 7.147, 20.916], [8.367, 11.127, 22.53], [6.463, 3.064, 19.208], [6.617, 5.913, 24.487], [10.162, 1.859, 20.946], [2.952, 1.427, 17.306], [3.238, 9.679, 20.277], [1.366, 11.128, 22.526], [10.263, 3.087, 19.264], [10.121, 8.725, 24.536], [5.046, 10.828, 20.479], [4.872, 9.873, 24.111], [1.366, 3.152, 22.719], [1.203, 6.029, 20.243], [6.703, 9.88, 20.204], [4.999, 1.515, 18.801], [9.824, 4.944, 19.802], [6.619, 7.287, 23.014], [4.868, 3.154, 22.721], [10.117, 7.288, 23.012], [6.618, 11.163, 24.489], [3.119, 11.166, 24.479], [7.823, 7.113, 18.564], [3.116, 3.475, 24.534], [4.24, 2.052, 14.487], [5.052, 5.822, 20.423], [10.116, 9.867, 20.385], [10.118, 3.475, 24.538], [9.072, 4.277, 15.669], [3.55, 7.47, 14.467], [4.236, 8.39, 14.541], [8.858, 9.241, 13.977], [4.974, 9.296, 14.593], [10.163, 3.609, 16.004], [5.19, 0.762, 16.343], [2.475, 10.715, 17.002], [0.352, 6.862, 16.016], [9.577, 9.834, 14.651], [2.06, 9.908, 17.908], [6.484, 1.852, 20.918], [9.786, 7.302, 16.186], [10.38, 5.069, 11.748], [7.186, 9.428, 16.723], [10.298, 10.397, 15.366], [2.601, 10.394, 15.786], [7.841, 10.449, 17.25], [6.52, 3.345, 14.296], [1.408, 6.408, 15.826], [1.677, 1.473, 13.834], [4.846, 6.87, 18.718], [4.674, 9.084, 17.548], [1.236, 1.658, 19.053]]}, "run_times": ["melt and quench of 2 cells with the learned potential PET-MAD, 64 runs (167 atoms): 2,798 to 6,594 s each on 4 vCPUs (AMD EPYC, Intel Xeon).", "r²SCAN relaxation, 121 runs (167 atoms): 194 to 1,022 s each on 16 vCPUs (AMD EPYC, Intel Xeon).", "HSE06 single point, 4 runs (167 atoms): 457 to 934 s each on 16 vCPUs (AMD EPYC, Intel Xeon)."]}